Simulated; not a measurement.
{"formula": "Ca3V2O7", "space_group": "Cm", "property": "electronic permittivity and Born charges", "method": {"name": "HSE06 perturbation theory, with the ions held, on the structure from r²SCAN+U (U = 1 eV on V), in its magnetic order and averaged over that order's domains", "program": "dft", "known_error": "In our tests of HSE06 on 15 magnetic insulators, beside four in which it gave no value or didn't finish, the electronic permittivity was typically 6% from the measured one, and no crystal's mean error was much over 10%, except in two compounds of Eu, whose values were 20 and 51% too high."}, "notes": ["The indices and the reflectance, at normal incidence, hold well below the gap and above the vibrations, and the polarisability is by Clausius and Mossotti's relation. A single permittivity is a mean over directions, and the single index and the reflectance follow from the mean electronic permittivity. The principal indices are listed lowest first, and the birefringence is their spread.", "Tensors have x along a and y in the plane of a and b, and a Born tensor is that of the atom at its site's listed position, with a row for each direction of the field. An element's sites are numbered in the structure's order.", "The structure's stability wasn't tested in HSE06.", "The remaining notes are on the crystal's structure and ground state.", "r²SCAN+U can choose the wrong magnetic order, or give one to a crystal that really has none.", "A U can give moments to a compound with one d electron that really has none, as it does the metal SrVO₃, and VO₂, whose ions really pair.", "With a U, an order of the d orbitals can distort a crystal far more than it really does."], "caution": "Some of these results are doubtful; see the notes after them.", "values": {"electronic_permittivity": 4.9, "refractive_index": 2.21, "principal_refractive_indices": [2.205, 2.209, 2.225], "birefringence": 0.02, "reflectance_below_the_gap": 0.143, "electronic_polarisability_Å3_per_formula_unit": 18.7, "electronic_permittivity_tensor": [[4.92, 0, -0.04], [0, 4.88, 0], [-0.04, 0, 4.89]], "born_charges_e": [{"site": "Ca1", "mean": 2.29, "tensor": [[2.49, 0, -0.14], [0, 1.94, 0], [-0.13, 0, 2.44]]}, {"site": "Ca2", "mean": 2.3, "tensor": [[2.49, 0, 0.12], [0, 1.95, 0], [0.12, 0, 2.47]]}, {"site": "Ca3", "mean": 2.52, "tensor": [[2.35, 0.04, -0.05], [-0.17, 2.93, 0.08], [-0.09, -0.05, 2.3]]}, {"site": "Ca4", "mean": 2.53, "tensor": [[2.36, -0.08, 0.04], [0.16, 2.92, 0.1], [0.1, -0.02, 2.31]]}, {"site": "V1", "mean": 6.08, "tensor": [[6.08, 0.15, 0.49], [-0.61, 6.09, -0.17], [-0.21, -0.04, 6.06]]}, {"site": "V2", "mean": 6.04, "tensor": [[6.03, 0.23, -0.31], [-0.67, 6.14, 0.11], [0.44, 0.04, 5.94]]}, {"site": "O1", "mean": -2.91, "tensor": [[-1.95, 0, 0.02], [0, -4.96, 0], [-0.12, 0, -1.84]]}, {"site": "O2", "mean": -2.92, "tensor": [[-1.91, 0, -0.02], [0, -5.02, 0], [0.11, 0, -1.82]]}, {"site": "O3", "mean": -2.74, "tensor": [[-2.03, -0.31, -0.05], [-0.19, -4.28, 0], [0.03, -0.03, -1.91]]}, {"site": "O4", "mean": -2.78, "tensor": [[-3.37, 0.06, 1.6], [-0.05, -1.57, -0.06], [1.6, -0.1, -3.4]]}, {"site": "O5", "mean": -2.71, "tensor": [[-3.22, 0.02, -1.52], [0.03, -1.62, -0.04], [-1.61, 0.02, -3.3]]}, {"site": "O6", "mean": -2.72, "tensor": [[-3.27, -0.06, 1.57], [-0.04, -1.6, -0.05], [1.52, 0.05, -3.28]]}, {"site": "O7", "mean": -2.85, "tensor": [[-3.47, -0.04, -1.76], [-0.02, -1.62, -0.12], [-1.71, -0.09, -3.46]]}, {"site": "O8", "mean": -2.75, "tensor": [[-2.02, 0.29, -0.01], [0.19, -4.35, -0.07], [-0.07, -0.04, -1.89]]}]}, "structure": {"cell": {"a": 5.411, "b": 18.912, "c": 5.417, "beta": 90.22}, "sites": [["Ca", "2a", 0, 0, 0], ["Ca", "2a", 0.4849, 0, 0.5], ["Ca", "4b", 0.0009, 0.1842, 0.9362], ["Ca", "4b", 0.4817, 0.1842, 0.437], ["V", "4b", 0.4898, 0.4004, 0.4639], ["V", "4b", 0.4927, 0.0995, 0.9646], ["O", "2a", 0.5592, 0, 0.9599], ["O", "2a", 0.9251, 0, 0.4533], ["O", "4b", 0.0533, 0.1968, 0.4838], ["O", "4b", 0.2111, 0.389, 0.6862], ["O", "4b", 0.2122, 0.0846, 0.7478], ["O", "4b", 0.272, 0.085, 0.2475], ["O", "4b", 0.2737, 0.3897, 0.186], ["O", "4b", 0.4317, 0.1967, 0.978]], "relaxed_in": "r²SCAN+U (U = 1 eV on V)", "starting_structure": "a calculated one from the Materials Project"}, "ground_state": {"method": "r²SCAN+U", "program": "dft", "energy_above_hull_meV_per_atom": 13, "magnetic_order": "antiferromagnetic"}, "notes_on_the_results": {"notes": ["Where the gap without exact exchange is narrow or closed, as it is here, HSE06's electronic permittivity can be far off.", "The remaining notes are on the crystal's structure and ground state.", "The crystal's structure is within 0.1 Å of space group Cmc2_1.", "The crystal's relaxation began in space group Cmc2_1 with 24 atoms in the primitive cell, and didn't keep that symmetry."]}, "run_times": {"this_property": ["HSE06 single point (48 atoms, 18 k-points, spin-polarised): 2.9 h on 16 vCPUs (AMD EPYC).", "HSE06 DFPT permittivity and Born charges with their ground state (48 atoms, 18 k-points, spin-polarised): 4.2 h on 32 vCPUs (AMD EPYC).", "Together these used 182 vCPU-hours."]}}